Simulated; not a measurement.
{"formula": "KSc3Cr2O8(OH)6", "space_group": "R-3m", "property": "orbital make-up of the electronic states", "method": {"name": "r²SCAN, with Löwdin's projections of the states", "program": "our DFT code", "known_error": "In our tests on 61 crystals, our DFT code and VASP agreed within 0.05 eV on a centre and 1 point on a share nine times in ten, but another choice of orbitals often changes a share by 10 to 60% of itself, and typically moves a centre by 0.1 eV, or by 0.3 for an early metal's d and 0.7 for a metal's p."}, "notes": ["Our DFT code projects the states on free atoms' orbitals, made orthogonal by Löwdin's method, and our own script averages over energy, so counts and shares are approximate.", "A shell's centre is the mean energy of the middle 80% of its filled states, over all its element's atoms, and its marks are the means around their 10% and 90% points. Its count includes its share of the bonds, so a formally empty shell has one too.", "What a shell has below the lowest energy that is counted, as in the 2s bands of N, O and F, is left out, so its count can be short.", "Energies are from the valence-band top, and states are counted down to −12 eV, or −17 for K 3p. A shell may have gaps between its marks, so its centre is a mean and needn't be a level. Weight in a distant band can pull a mark far out, and the centre too.", "The shares of the highest filled and the lowest empty state are means over any states that are degenerate with them. Those within 0.3 eV can differ, since a flatter band nearby can outweigh that state.", "The rest of the states lies in shells that aren't named, such as most elements' outer s, or in no orbital, as between the atoms. Most metals' empty p shells aren't projected on, so their neighbours' counts and shares take in part of that weight.", "The d shell of Sc is wide enough to take in part of the neighbours' states, so its weight in the filled states can be too high.", "The remaining notes are on the crystal's structure and ground state.", "In a chromate or an alkali metal's vanadate, the gap in r²SCAN can be too wide, as four were by 15 to 23% in our tests."], "values": {"filled_shells": {"K 3p": {"electrons_per_atom": 6.0, "centre_eV": -10.5, "lower_mark_eV": -10.5, "upper_mark_eV": -10.5}, "Sc 3d": {"electrons_per_atom": 1.1, "centre_eV": -2.49, "lower_mark_eV": -4.9, "upper_mark_eV": -0.7}, "Cr 3d": {"electrons_per_atom": 3.9, "centre_eV": -3.63, "lower_mark_eV": -4.2, "upper_mark_eV": -2.8}, "O 2p": {"electrons_per_atom": 4.8, "centre_eV": -2.04, "lower_mark_eV": -4.5, "upper_mark_eV": -0.4}, "H 1s": {"electrons_per_atom": 0.3, "centre_eV": -4.88, "lower_mark_eV": -5.5, "upper_mark_eV": -4.2}}, "shares_within_0.3_eV_of_the_valence_band_top_percent": {"O 2p": 98, "Sc 3d": 1, "the rest": 1}, "shares_within_0.3_eV_of_the_conduction_band_bottom_percent": {"Cr 3d": 53, "O 2p": 38, "Sc 3d": 3, "H 1s": 1, "the rest": 5}, "shares_of_the_highest_filled_state_percent": {"O 2p": 99, "the rest": 1}, "shares_of_the_lowest_empty_state_percent": {"Cr 3d": 51, "O 2p": 36, "Sc 3d": 7, "the rest": 5}}, "structure": {"cell": {"a": 7.752, "c": 17.511}, "sites": [["K", "3a", 0, 0, 0], ["Sc", "9d", 0.5, 0, 0.5], ["Cr", "6c", 0, 0, 0.3151], ["O", "6c", 0, 0, 0.4075], ["O", "18h", 0.1148, 0.8852, 0.7183], ["O", "18h", 0.127, 0.873, 0.1364], ["H", "18h", 0.1391, 0.8609, 0.5511]], "relaxed_in": "r²SCAN", "starting_structure": "a calculated one from the Open Quantum Materials Database"}, "ground_state": {"method": "r²SCAN", "program": "our DFT code", "energy_above_hull_meV_per_atom": 0, "magnetic_order": "none"}, "notes_on_the_results": {"notes": ["The highest energy at which K 3p holds most of the states is −10.46 eV, and the next band begins 4.70 eV above that."]}, "run_times": {"this_property": ["Our DFT code, r²SCAN single point with density of states (26 atoms, 4×4×4 k-mesh, 9×9×9 k-mesh for the density of states): 28 s on 16 vCPUs (Intel Xeon)."]}}